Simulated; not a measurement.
{"formula": "HfAs2O7", "space_group": "P2_1/c", "property": "point defect", "of": {"defect": "interstitial As"}, "method": {"name": "DD-RSH-CAM supercell at one k-point, with the atoms held where r²SCAN left them after a search in PBEsol, and corrected for its size", "program": "VASP 6.6.1, with our DFT code for the band gap and the permittivities, and pydefect 0.10.1 for the correction"}, "notes": ["Charges from +3 to −3 were calculated, in a supercell of 80 atoms whose images lie 10.2 Å apart. There, at one mean-value k-point, away from Γ, VASP relaxed 23 defect structures with PBEsol, and then, with r²SCAN, the best at each charge that the defect held. A relaxation stops, often at its first step in the second functional, once it is predicted to gain under 4 meV more in the first or 8 meV in the second, and that gain is counted. One that runs out of steps may have up to 50 meV left. The size correction (after Kumagai and Oba) uses a static permittivity of 8.0 to 8.5 by axis.", "The search stops at a charge of +3, though the defect has more electrons to lose. So a level may be missing where the Fermi level is low.", "Each charge's spin was chosen at a k-point that splits degenerate levels, and in PBEsol unless another came close there, so a higher one may be the true one. Only its likeliest places were calculated, so a lower one may have been missed. Only the nearest neighbours are listed, so longer bonds may be left out.", "The remaining notes are on the crystal's structure and ground state.", "The gap in r²SCAN is typically 20 to 30% too narrow, by our tests."], "caution": "Some of these results are doubtful; see the notes after them.", "structure": {"cell": {"a": 5.423, "b": 13.27, "c": 10.186, "beta": 121.48}, "sites": [["Hf", "4e", 0.1314, 0.1531, 0.345], ["As", "4e", 0.2828, 0.6865, 0.5653], ["As", "4e", 0.3901, 0.0204, 0.69], ["O", "4e", 0.0191, 0.6768, 0.3828], ["O", "4e", 0.1395, 0.5282, 0.2186], ["O", "4e", 0.1822, 0.7457, 0.1666], ["O", "4e", 0.2676, 0.1197, 0.5729], ["O", "4e", 0.3294, 0.5623, 0.6314], ["O", "4e", 0.4036, 0.2233, 0.9112], ["O", "4e", 0.4621, 0.0665, 0.3649]], "relaxed_in": "r²SCAN", "starting_structure": "a guess, made by putting other elements into another crystal's structure, and relaxing or resizing it with learned potentials"}, "values": {"host_band_gap_eV": 8.87, "stable_charges": [3, 2, 1, 0, -1, -2, -3], "further_charges_may_be_stable": true, "transition_levels": [{"charges": "+3/+2", "above_valence_band_eV": 4.09, "below_conduction_band_eV": 4.78}, {"charges": "+2/+1", "above_valence_band_eV": 5.1, "below_conduction_band_eV": 3.78}, {"charges": "+1/0", "above_valence_band_eV": 5.53, "below_conduction_band_eV": 3.35}, {"charges": "0/-1", "above_valence_band_eV": 5.57, "below_conduction_band_eV": 3.31}, {"charges": "-1/-2", "above_valence_band_eV": 6.94, "below_conduction_band_eV": 1.94}, {"charges": "-2/-3", "above_valence_band_eV": 8.16, "below_conduction_band_eV": 0.71}]}, "ground_state": {"method": "r²SCAN", "program": "our DFT code", "energy_above_hull_meV_per_atom": 0, "magnetic_order": "none"}, "notes_on_the_results": {"notes": ["VASP then ran DD-RSH-CAM on seven of the defect's structures and on the perfect cell, with the atoms held. Those are the states that were stable in r²SCAN or might become so, and the hybrid hasn't tested any other charge. The valence-band top is the perfect cell's highest level, moved by r²SCAN's step from its k-point to the true top, and the gap of 8.9 eV is DD-RSH-CAM's by our DFT code. These values leave out spin–orbit coupling, which hardly changes the ground state's gap. DD-RSH-CAM's share of exact exchange falls from 100% at short range to 34% at long range, which is the inverse of the crystal's electronic permittivity, and is half way between at 0.4 Å. Where a band edge is made of d levels whose shell isn't full, DD-RSH-CAM's gap can be far too wide: by 1 to 3 eV in the monoxides from MnO to NiO (Liu et al., 2020, J. Phys.: Condens. Matter 32, 015502). In our tests it is 0.7 eV too wide in TiO₂, whose shell is empty, and in LiCoO₂, whose cobalt has no moment, it is 6.5 eV where HSE06 gives 4.2.", "As the Fermi level rises through the gap, the defect's charge goes from +3 to +2, then +1, then 0, then −1, then −2, then −3. (+3/+2) lies 4.09 eV above the valence-band top and 4.78 eV below the conduction-band bottom. (+2/+1) lies 5.10 eV above the valence-band top and 3.78 eV below the conduction-band bottom. (+1/0) lies 5.53 eV above the valence-band top and 3.35 eV below the conduction-band bottom. (0/−1) lies 5.57 eV above the valence-band top and 3.31 eV below the conduction-band bottom. (−1/−2) lies 6.94 eV above the valence-band top and 1.94 eV below the conduction-band bottom. (−2/−3) lies 8.16 eV above the valence-band top and 0.71 eV below the conduction-band bottom.", "Counting from the valence-band top, the study from r²SCAN's energies, in HSE06's gap of 6.2 eV, has (+3/+2) at 2.08 eV; (+2/+1) at 3.35 eV; (+1/−1) at 3.84 eV; (−1/−2) at 4.81 eV; (−2/−3) at 5.59 eV. That puts (+3/+2) 4.16 eV, (+2/+1) 2.89 eV, (+1/−1) 2.41 eV, (−1/−2) 1.43 eV and (−2/−3) 0.66 eV below HSE06's conduction-band bottom.", "At a charge of +3, it has 3 O at 1.87 to 1.99 Å. At a charge of +2, with one unpaired electron and 52% of the atoms' spin on one As and one O, it has 3 O at 1.79 to 1.90 Å, and one As atom has moved 1.5 Å away from it. At a charge of +1, it has 3 O at 1.71 to 2.05 Å, and one O atom has moved 1.0 Å off its site. At a charge of 0, with one unpaired electron and 68% of the atoms' spin on one As, it has 3 O at 1.72 to 2.01 Å, and one As atom has moved 1.7 Å away from it. At a charge of −1, it has 1 O at 1.72 Å, and one O atom has moved 1.2 Å away from it.", "At a charge of −3, DD-RSH-CAM leaves a force of 2.1 eV/Å, net of any in the perfect cell, on an atom, so that state might gain up to some tenths of an eV by relaxing.", "The charge 0 is stable by only 0.02 eV, which is within this method's error, so it may not be stable at all. In the study in r²SCAN, the last electron at a charge of −3 is bound hardly more deeply, if at all, than one that traps itself in the perfect crystal, which gains 1.25 eV with its self-interaction avoided. So it may belong or pass to the host, and that charge may not be stable."], "on_the_method": {"known_error": "This sort of defect wasn't checked systematically, but donors' levels deeper than 0.1 eV were 0.4 eV from measured ones on average, and anion vacancies' 0.2 eV."}}, "run_times": {"this_property": ["Our DFT code, r²SCAN DFPT permittivity and Born charges with their ground state (40 atoms, 24 k-points, further k-points of its own for the field's response): 27 s on 16 vCPUs (AMD EPYC).", "Our DFT code, RPA@r²SCAN dielectric matrix at one q-point with its ground state (40 atoms, 2 k-points, 2,608 empty bands, 100 eV screening cutoff): 93 s on 16 vCPUs (AMD EPYC).", "Our DFT code, DD-RSH-CAM single point (40 atoms, 12 k-points): 3.4 min on 32 vCPUs (Intel Xeon).", "Our DFT code, r²SCAN single point (40 atoms, 24 k-points): 13 s on 16 vCPUs (AMD EPYC).", "Our DFT code, HSE06 single point (40 atoms, 12 k-points): 2.5 min on 32 vCPUs (AMD EPYC).", "Our DFT code, r²SCAN single point with band energies (40 atoms, 40 k-points, bands at 4 k-points): 18 s on 16 vCPUs (AMD EPYC).", "Our DFT code, r²SCAN DFPT Γ-point phonons, permittivity and Born charges with their ground state (40 atoms, 24 k-points, further k-points of its own for the field's response): 3.9 min on 16 vCPUs (AMD EPYC).", "pydefect, finite-size charge corrections, 33 runs: 1 to 3 s each on 4 vCPUs, summing to 78 s.", "Its runs, timed or not, include those on the perfect crystal, and the semilocal search for the defect's structures."]}}